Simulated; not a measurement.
{"formula": "BaZnSnSb2", "space_group": "Cmc2_1", "property": "band gap", "method": {"name": "HSE06, without phonons or spin–orbit coupling, but for the values that name the coupling", "program": "dft", "known_error": "In our tests HSE06 closed several narrow gaps, of up to 0.3 eV, and an optical one of 0.75 eV. A zero can also be false where the real crystal has a lower symmetry."}, "structure": {"cell": {"a": 4.738, "b": 17.727, "c": 7.412}, "sites": [["Ba", "4a", 0, 0.1869, 0], ["Zn", "4a", 0, 0.3982, 0.1169], ["Sn", "4a", 0, 0.028, 0.2954], ["Sb", "4a", 0, 0.1686, 0.5126], ["Sb", "4a", 0, 0.4551, 0.4668]], "relaxed_in": "r²SCAN+rVV10", "starting_structure": "a calculated one from the Open Quantum Materials Database"}, "values": {"band_gap_eV": 0.0, "band_gap_with_spin_orbit_eV": 0.0}, "ground_state": {"method": "r²SCAN+rVV10", "program": "dft", "energy_above_hull_meV_per_atom": 74, "band_gap_eV": 0.0, "band_gap_with_spin_orbit_eV": 0.0, "magnetic_order": "none"}, "notes_on_the_results": {"notes": ["The valence and conduction bands overlap, by at least 0.69 eV.", "When HSE06 is made self-consistent with spin–orbit coupling, any gap is still under 0.05 eV."]}, "run_times": {"this_property": ["HSE06 single point with band energies (10 atoms, 48 k-points, bands at 4 k-points): 35 s on 16 vCPUs (Intel Xeon).", "HSE06+SOC single point with band energies (10 atoms, 48 k-points, bands at 2 k-points): 3.2 min on 32 vCPUs (Intel Xeon).", "Together these used 1.9 vCPU-hours."]}}